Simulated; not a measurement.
{"formula": "Rb3CdBr5", "space_group": "I4/mcm", "property": "band gap", "method": {"name": "HSE06, without phonons or spin–orbit coupling, but for the values that name the coupling", "program": "dft"}, "notes": ["Coordinates of k are in the reciprocal axes of the conventional cell."], "values": {"band_gap_eV": 4.1, "gap_type": "indirect", "valence_top_at": "zone-boundary point k = (0, 0, 1)", "conduction_bottom_at": "Γ", "least_direct_gap_eV": 4.2, "least_direct_gap_at": "Γ", "band_gap_with_spin_orbit_eV": 4.04}, "structure": {"cell": {"a": 8.978, "c": 15.648}, "sites": [["Rb", "4a", 0, 0, 0.25], ["Rb", "8h", 0.1513, 0.6513, 0], ["Cd", "4b", 0, 0.5, 0.25], ["Br", "4c", 0, 0, 0], ["Br", "16l", 0.1594, 0.6594, 0.3528]], "relaxed_in": "r²SCAN+rVV10", "starting_structure": "a calculated one from the Alexandria database"}, "ground_state": {"method": "r²SCAN+rVV10", "program": "dft", "energy_above_hull_meV_per_atom": 28, "band_gap_eV": 3.42, "magnetic_order": "none"}, "notes_on_the_results": {"notes": ["The gap with spin–orbit coupling is HSE06's, less the 0.06 eV that the coupling takes from the gap in r²SCAN on this structure."], "on_the_method": {"known_error": "In our tests on ten ionic halides to which it gave 4 to 6 eV, HSE06 was 1.1 to 2.6 eV narrower than the measured band gap."}}, "run_times": {"this_property": ["HSE06 single point with band energies (18 atoms, 16 k-points, bands at 2 k-points): 31 s on 16 vCPUs (Intel Xeon).", "r²SCAN single point, 2 runs (18 atoms): 14 s (16 k-points) and 29 s (75 k-points) on 4 vCPUs (Intel Xeon).", "r²SCAN single point with band energies (18 atoms, 16 k-points, bands at 38 k-points): 12 s on 16 vCPUs (Intel Xeon).", "r²SCAN single point with band energies, 2 runs (18 atoms, 16 k-points): 18 s (bands at 6 k-points) and 22 s (bands at 12 k-points) on 4 vCPUs (Intel Xeon).", "r²SCAN+SOC single point with band energies (18 atoms, 16 k-points, with a search for the band edges over many further k-points): 34 s on 16 vCPUs (Intel Xeon).", "Together these used 26 vCPU-minutes.", "Of these, the runs added for a study of the band edges with spin–orbit coupling (methods run: r²SCAN, r²SCAN+SOC) used 18 vCPU-minutes.", "A calculation may also rest on runs that weren't added for it."]}}